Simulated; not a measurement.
{"formula": "HgC4N3H5Cl2", "space_group": "P2_1/m", "property": "surface energy and band edges", "of": {"face": "(0 0 1)", "termination": "H, with C at 1.00 Å and 2 H at 1.23 Å beneath it as cut"}, "method": {"name": "r²SCAN+rVV10 on a slab, with HSE06 for the band edges that are marked so", "program": "dft", "known_error": "In our tests on ten faces, ionisation energies were on average 0.4 eV off in HSE06 and 0.8 in r²SCAN, and up to 1.1 and 1.7 too low (MgO), and seven faces' affinities 0.3 and 0.4 eV off on average, and up to 0.9 and 1.2; the surface energy is untested."}, "notes": ["Layers, chains or molecules can stay where the learned potential left them, with forces under the limit, so the outer atoms' moves are unsure.", "The cut isn't flat, but goes round some atoms.", "The cut breaks no bond between nearest neighbours.", "The slab is bare and stoichiometric. A learned potential (PET-OMat) chose its cut and starting positions, from which r²SCAN+rVV10 relaxed it, with its middle held. A reconstruction may have been missed.", "The values leave out spin–orbit coupling.", "The remaining notes are on the crystal's structure and ground state.", "The gap in r²SCAN+rVV10 is typically 20 to 30% too narrow, by our tests."], "values": {"surface_energy_J_per_m2": 0.14, "ionisation_energy_eV": 5.85, "electron_affinity_eV": 3.0, "ionisation_energy_hse06_eV": 6.37, "electron_affinity_hse06_eV": 2.64, "gap_at_face_eV": 2.86, "tensile_surface_stress_averaged_over_directions_N_per_m": -0.1, "outer_atoms_move_out_from_slab_middle_A": {"H": 0.03}}, "structure": {"cell": {"a": 3.756, "b": 13.801, "c": 7.025, "beta": 96.64}, "sites": [["Hg", "2a", 0, 0, 0], ["C", "2e", 0.0674, 0.25, 0.083], ["C", "2e", 0.8635, 0.25, 0.4391], ["C", "4f", 0.0861, 0.6646, 0.6581], ["N", "2e", 0.1791, 0.25, 0.9094], ["N", "4f", 0.012, 0.1636, 0.1656], ["H", "2e", 0.7842, 0.25, 0.582], ["H", "4f", 0.128, 0.5946, 0.5943], ["H", "4f", 0.2663, 0.1872, 0.8559], ["Cl", "4f", 0.4781, 0.555, 0.2532]], "relaxed_in": "r²SCAN+rVV10", "starting_structure": "a measured one from the Crystallography Open Database", "slab": {"atoms": 90, "thickness_A": 20.9, "surface_cell": {"a": 3.76, "b": 13.8, "gamma": 90.0}}}, "ground_state": {"method": "r²SCAN+rVV10", "program": "dft", "energy_above_hull_meV_per_atom": 184, "magnetic_order": "none"}, "run_times": {"this_property": ["The learned potential PET-OMat, first guess at the structure, which DFT may not use (30 atoms): 10 s on 4 vCPUs (AMD EPYC).", "The learned potential PET-OMat, screening and relaxations of candidate slabs, 3 runs (at most 128 atoms): from 2.5 min (1 face) to 13 min (13 faces) on 16 vCPUs (AMD EPYC), summing to 22 min.", "r²SCAN+rVV10 relaxation in a fixed cell, 9 runs (cell with vacuum): from 56 s (90 atoms, 10 k-points, 8 steps) to 3.6 min (120 atoms, 6 k-points, 21 steps) on 16 vCPUs (Intel Xeon), summing to 18 min.", "r²SCAN+rVV10 single point, 19 runs: from 7 s (30 atoms, 48 k-points) to 94 s (180 atoms, 6 k-points, cell with vacuum) on 16 vCPUs (Intel Xeon), summing to 9.6 min.", "r²SCAN+rVV10 single point with band energies, 5 runs: from 11 s (30 atoms, 30 k-points, bands at 1 k-point) to 2.5 min (180 atoms, 6 k-points, bands at 17 k-points, cell with vacuum) on 16 vCPUs (Intel Xeon), summing to 6.9 min.", "r²SCAN+rVV10 single point with band energies (30 atoms, 24 k-points, bands at 1 k-point): 12 s on 4 vCPUs (Intel Xeon).", "HSE06 single point with band energies (30 atoms, 30 k-points, bands at 3 k-points): 35 s on 16 vCPUs (Intel Xeon).", "HSE06 single point, 4 runs (cell with vacuum): from 61 s (60 atoms, 4 k-points) to 1.8 min (120 atoms, 2 k-points) on 16 vCPUs (Intel Xeon), summing to 5.5 min.", "Together these used 17 vCPU-hours.", "These runs were for 5 cuts of its faces together."]}}